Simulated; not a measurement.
{"formula": "Ba3Pd2As3", "space_group": "Cmcm", "property": "electric field gradients and quadrupole couplings", "method": {"name": "r²SCAN+rVV10", "program": "dft", "known_error": "In our tests on 74 crystals, 83 quadrupole couplings of various elements lay typically 10% from the measured ones, and within 25% four times in five, though small ones can be far off."}, "notes": ["The gradients are for atoms at rest. Vzz is the tensor's principal value of largest size. A coupling is the size of eQVzz/h, for the isotope's tabulated quadrupole moment Q (Stone, IAEA, INDC(NDS)-0833, 2021). A site's number counts its element's sites in the structure's order."], "caution": "Some of these results are doubtful; see the notes after them.", "values": {"sites": {"Ba1": {"Vzz_1e21_V_per_m2": 8.08, "asymmetry": 0.88, "isotope": "137Ba", "quadrupole_coupling_size_MHz": 46.1, "highest_NQR_line_MHz": 25.9}, "Ba2": {"Vzz_1e21_V_per_m2": -6.9, "asymmetry": 0.27, "isotope": "137Ba", "quadrupole_coupling_size_MHz": 39.4, "highest_NQR_line_MHz": 19.9}, "Pd": {"Vzz_1e21_V_per_m2": null}, "As1": {"Vzz_1e21_V_per_m2": -6.41, "asymmetry": 0.17, "Vzz_axis": "along b", "isotope": "75As", "quadrupole_coupling_size_MHz": 48.2, "highest_NQR_line_MHz": 24.2}, "As2": {"Vzz_1e21_V_per_m2": -21.2, "asymmetry": 0.99, "isotope": "75As", "quadrupole_coupling_size_MHz": 159, "highest_NQR_line_MHz": 91.7}}}, "structure": {"cell": {"a": 4.419, "b": 11.797, "c": 16.606}, "sites": [["Ba", "4c", 0, 0.0537, 0.25], ["Ba", "8f", 0, 0.3504, 0.0932], ["Pd", "8f", 0, 0.3618, 0.6215], ["As", "4c", 0, 0.7622, 0.25], ["As", "8f", 0, 0.076, 0.0529]], "relaxed_in": "r²SCAN+rVV10", "starting_structure": "a calculated one from the Alexandria database"}, "ground_state": {"method": "r²SCAN+rVV10", "program": "dft", "energy_above_hull_meV_per_atom": 28, "magnetic_order": "none"}, "notes_on_the_results": {"notes": ["In 10²¹ V/m², Vzz comes out as +13.5 (asymmetry 0.55) at Pd. That isn't given as a value, since it's what is left of large parts that cancel, on which our codes have disagreed.", "By Löwdin's projections, As1's p orbital along the axis of Vzz holds 1.34 electrons, and the two across it 1.27 each on average; As2's p orbital along the axis of Vzz holds 1.44 electrons, and the two across it 1.12 each on average. These counts move charge from anions to cations, so they compare only between sites with like neighbours, and to about 0.03 electron. In our tests such counts followed large changes of a gradient, but not always those of about 10%.", "At Ba1 and Ba2, a coarser mesh of k-points may change the gradient by up to a quarter, or by 0.04 × 10²¹ V/m² where it is small.", "Where the asymmetry is near 1, Vzz's sign and axis say little."]}, "run_times": {"this_property": ["r²SCAN+rVV10 single point with electric field gradients, 2 runs (16 atoms): 25 s (216 k-points) and 29 s (480 k-points) on 16 vCPUs (AMD EPYC).", "r²SCAN+rVV10 single point (16 atoms, 216 k-points): 31 s on 16 vCPUs (AMD EPYC).", "Together these used 23 vCPU-minutes."]}}